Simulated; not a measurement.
{"material": "amorphous SiO₂/largely crystalline HfO₂ with an oxide layer of 75% V and 25% Lu", "family": "dipole layers between amorphous silica and largely crystalline hafnia", "design": {"dopant": "Lu", "codopant": "V", "share": 75}, "added_cations_1e14_per_cm2": {"Lu": 1.81, "V": 5.44}, "method": "Learned potentials made this structure. NEP89 quenched the two films, and PET-MAD relaxed them, and then, with every mass set to 25 u, melted the middle of the stack at 5000 K, held it at 3200 K for 4.5 ps, cooled it to 1400 K in 9 ps and then to 100 K, and relaxed it. r²SCAN at 500 eV (PAW, Γ point, dipole correction) then relaxed it for up to 12 steps, towards 0.12 eV/Å. Atoms tagged 0 stayed where the potentials put them, and those tagged 2 moved as one body. The undoped stacks' and crystalline oxides' values were calculated beforehand in the DFT code, with the same PAW files. A threshold shift is the vacuum step of a blank, which is the same stack with a layer of HfO₂, less this stack's.", "check_against_measurements": "This method missed its check: for six elements, differences between mean shifts were 0.32 V off, where 0.25 was allowed and predicting no change gives 0.44. That supports a large change's direction, and not its size. The other quantities are unchecked. No measured shift was compared for Lu. No measured shift was compared for V.", "limits": "There is no silicon channel, gate metal or fixed charge, and the layer was put at the interface by hand. The potentials have no explicit long-range electrostatics. PET-MAD's energies favour large dipoles more than r²SCAN's do, so it probably exaggerates differences between layers. The slab's free faces can set its gap. The melt's height is fixed by an assumed volume for each oxide, which the added thickness mostly repeats.", "note": "This is one small glass. Its step scatters from glass to glass by 0.6 to 1.2 V, depending on the layer, so only the mean of many is a prediction. A state's shares are as the DFT code divides it among the atoms, and another division would give other shares.", "zero_of_the_shifts": "The blank only adds HfO₂ to HfO₂, which should shift nothing, yet its vacuum step lies 0.26 ± 0.05 V from that of the stack with no layer, for an unknown cause. So the zero of these shifts is unsure by about that much, and those from the blank were mostly more negative than the measured ones. This layer's mean shift is negative from the blank and positive from the stack with no layer, so the calculation doesn't show which way it moves a threshold.", "threshold_shift_of_all_cells_V": {"mean": -0.112, "standard_error": 0.066, "cells": 127, "mean_from_the_stack_with_no_layer": 0.15}, "r2SCAN": {"vacuum_step_hafnia_less_silica_eV": -2.334, "slab_gap_eV": 2.403, "highest_filled_state_shares": {"O": 0.94, "Si": 0.01, "Hf": 0.02, "V": 0.01, "Lu": 0.02}, "lowest_empty_state_shares": {"O": 0.26, "Si": 0.0, "Hf": 0.05, "V": 0.69, "Lu": 0.0}, "threshold_shift_V": 1.244, "largest_force_left_eV_per_angstrom": 0.078, "dopants": {"Lu": {"effective_coordination_number": 4.99, "oxygen_bond_angstrom": 2.185, "share_of_its_oxygens_on_Si": 0.22, "share_of_its_oxygens_on_Hf": 0.44}, "V": {"effective_coordination_number": 3.86, "oxygen_bond_angstrom": 1.72, "share_of_its_oxygens_on_Si": 0.16, "share_of_its_oxygens_on_Hf": 0.72}}, "Si_O_Si_bridges": 45, "oxygens_on_one_Si": 6, "O_O_bonds": 0}, "structure_from_the_learned_potentials": {"cell_angstrom": [10.5, 10.5, 30.0], "elements": "O O O Si O O Si Si O O O O O O Si O O Si Si O O O Si O O Si Si Si Si O O O Si Si O O O O O O O O O Si O Si O O O O O O Si Si Si O Si O Si O Si O O Si O Si Si O O O O O O O Hf Hf O O O Hf O O O Hf O Hf Hf O O O O Hf O Hf O O Hf O Hf O Hf O O Hf O Hf O O O O O O Hf O O O O Hf Hf Hf O O O O O Hf O Hf O O O Hf Hf Hf O O Hf O Hf O O O O O O O O O V O O O O V Lu V O V O O O O O V V O O O O Lu", "tags": "01010100010011000111100111110000001010000111001100110011100000001111001121211112211112222111111121111222212212222111221122211112121121122122112111111111111111111111111111", "positions_angstrom": [[1.491, 1.993, 8.837], [2.374, 3.828, 10.617], [9.067, 2.102, 5.331], [5.976, 9.449, 10.739], [9.126, 8.83, 7.489], [2.824, 5.774, 12.266], [10.117, 4.784, 8.213], [3.852, 3.66, 6.5], [1.049, 8.034, 7.556], [5.55, 8.195, 9.858], [8.272, 7.332, 5.488], [5.706, 0.946, 8.058], [7.507, 2.124, 9.762], [0.294, 10.148, 9.0], [5.2, 6.271, 7.115], [8.322, 10.027, 5.294], [3.523, 3.583, 8.06], [0.783, 0.917, 9.843], [2.051, 4.334, 12.137], [0.469, 4.638, 12.169], [9.107, 8.825, 12.06], [2.605, 4.09, 5.588], [10.39, 8.672, 8.491], [1.92, 0.441, 10.922], [2.53, 5.032, 16.409], [8.539, 2.174, 11.002], [7.8, 8.635, 13.025], [9.668, 4.825, 11.289], [1.323, 4.971, 5.962], [8.034, 4.657, 5.685], [4.728, 7.453, 6.109], [4.507, 6.543, 8.562], [7.152, 0.854, 8.809], [3.943, 8.838, 6.405], [2.991, 7.758, 10.417], [4.949, 4.838, 6.41], [10.16, 4.702, 9.767], [9.481, 3.463, 7.509], [6.614, 1.457, 5.612], [8.233, 0.871, 7.59], [0.058, 4.29, 5.223], [7.166, 10.137, 9.865], [2.157, 3.458, 13.502], [4.086, 7.926, 9.23], [1.112, 4.947, 7.59], [1.286, 8.006, 5.943], [10.006, 1.616, 10.576], [3.886, 1.932, 10.02], [4.82, 10.1, 5.978], [6.773, 6.34, 7.376], [8.564, 3.701, 11.534], [10.089, 7.782, 9.767], [9.26, 3.594, 5.892], [5.319, 1.043, 6.468], [2.798, 2.901, 9.335], [3.678, 10.402, 15.354], [3.518, 0.868, 11.188], [9.29, 6.03, 7.573], [9.034, 8.709, 5.864], [0.013, 8.662, 5.215], [8.076, 6.075, 6.492], [2.578, 8.879, 5.554], [1.52, 6.485, 5.465], [8.101, 0.973, 5.967], [6.49, 9.044, 12.202], [2.52, 7.322, 11.911], [9.964, 7.656, 11.357], [0.931, 7.606, 12.014], [3.565, 8.89, 7.984], [4.25, 2.17, 6.072], [4.585, 10.212, 10.869], [7.987, 1.38, 12.315], [6.812, 5.436, 24.079], [8.429, 5.486, 18.372], [4.1, 5.673, 24.179], [2.417, 0.907, 19.074], [3.834, 1.058, 20.397], [4.008, 9.862, 18.385], [1.207, 10.245, 17.79], [4.217, 1.77, 24.218], [8.124, 0.321, 24.221], [7.0, 8.277, 15.982], [6.545, 10.257, 20.629], [8.901, 5.669, 20.36], [8.02, 9.795, 14.184], [6.882, 7.363, 23.392], [1.318, 3.629, 22.61], [5.179, 7.386, 24.612], [10.398, 3.553, 24.198], [1.908, 7.719, 18.097], [1.536, 10.187, 20.53], [10.408, 1.435, 17.106], [4.542, 7.707, 20.303], [3.314, 6.605, 17.126], [8.262, 1.444, 21.839], [7.049, 3.464, 17.392], [9.475, 9.143, 24.014], [7.21, 7.026, 19.869], [5.33, 6.013, 19.938], [9.701, 7.508, 15.444], [0.651, 8.576, 19.541], [7.941, 8.121, 24.785], [8.228, 6.246, 22.248], [9.091, 5.173, 23.772], [5.608, 2.02, 22.785], [0.509, 8.626, 16.534], [2.631, 2.18, 23.136], [4.811, 5.46, 22.364], [9.819, 8.102, 18.078], [2.246, 5.086, 23.616], [2.895, 0.062, 24.378], [8.4, 9.077, 22.303], [6.302, 3.942, 22.63], [6.619, 4.559, 20.778], [3.341, 9.607, 22.11], [1.826, 7.004, 20.894], [10.174, 6.833, 24.258], [4.09, 9.0, 23.848], [7.282, 7.08, 17.557], [7.604, 10.019, 16.436], [4.548, 3.72, 24.693], [5.408, 0.081, 24.338], [7.936, 3.36, 23.677], [4.233, 7.962, 15.82], [9.751, 7.555, 20.582], [9.513, 1.678, 20.173], [7.371, 9.127, 18.267], [9.302, 1.865, 23.555], [8.697, 1.687, 18.304], [0.123, 0.415, 24.166], [9.001, 3.626, 19.963], [8.095, 8.929, 20.165], [6.744, 0.18, 22.712], [4.611, 9.684, 20.482], [9.602, 10.149, 19.874], [2.794, 7.413, 24.074], [1.604, 0.284, 22.645], [5.971, 0.671, 16.703], [1.21, 6.89, 22.867], [5.715, 8.834, 22.445], [0.29, 1.888, 21.964], [10.435, 5.166, 22.116], [0.752, 8.859, 22.981], [0.44, 5.423, 19.253], [3.51, 1.693, 17.417], [10.456, 0.935, 13.443], [7.617, 5.758, 15.98], [9.839, 3.518, 16.874], [1.918, 5.5, 19.947], [3.24, 8.21, 13.097], [9.622, 10.211, 16.36], [2.169, 4.09, 20.865], [3.408, 5.521, 19.036], [8.842, 0.887, 13.779], [1.0, 4.157, 15.328], [4.328, 0.327, 16.92], [9.698, 5.052, 14.428], [8.681, 6.316, 14.814], [5.436, 6.398, 17.914], [1.224, 2.098, 15.781], [9.112, 6.299, 11.552], [1.935, 7.372, 15.532], [7.694, 7.13, 13.552], [8.487, 3.668, 17.995], [2.982, 8.587, 14.803], [0.736, 2.014, 19.008], [1.496, 9.62, 14.858], [3.616, 1.264, 12.704], [8.514, 1.687, 15.176], [2.07, 1.164, 14.062]]}, "structure_after_r2SCAN": {"cell_angstrom": [10.5, 10.5, 30.0], "elements": "O O O Si O O Si Si O O O O O O Si O O Si Si O O O Si O O Si Si Si Si O O O Si Si O O O O O O O O O Si O Si O O O O O O Si Si Si O Si O Si O Si O O Si O Si Si O O O O O O O Hf Hf O O O Hf O O O Hf O Hf Hf O O O O Hf O Hf O O Hf O Hf O Hf O O Hf O Hf O O O O O O Hf O O O O Hf Hf Hf O O O O O Hf O Hf O O O Hf Hf Hf O O Hf O Hf O O O O O O O O O V O O O O V Lu V O V O O O O O V V O O O O Lu", "tags": "01010100010011000111100111110000001010000111001100110011100000001111001121211112211112222111111121111222212212222111221122211112121121122122112111111111111111111111111111", "positions_angstrom": [[1.491, 1.993, 8.837], [2.402, 3.855, 10.618], [9.067, 2.102, 5.331], [5.974, 9.464, 10.752], [9.126, 8.83, 7.489], [2.794, 5.843, 12.251], [10.117, 4.784, 8.213], [3.852, 3.66, 6.5], [1.049, 8.034, 7.556], [5.551, 8.196, 9.885], [8.272, 7.332, 5.488], [5.706, 0.946, 8.058], [7.493, 2.142, 9.742], [0.281, 10.146, 9.02], [5.2, 6.271, 7.115], [8.322, 10.027, 5.294], [3.523, 3.583, 8.06], [0.77, 0.928, 9.842], [2.073, 4.382, 12.128], [0.47, 4.538, 12.171], [9.13, 8.901, 11.985], [2.605, 4.09, 5.588], [10.39, 8.672, 8.491], [1.904, 0.468, 10.932], [2.728, 5.259, 16.476], [8.53, 2.22, 10.972], [7.868, 8.766, 13.008], [9.692, 4.84, 11.289], [1.323, 4.971, 5.962], [8.034, 4.657, 5.685], [4.728, 7.453, 6.109], [4.507, 6.543, 8.562], [7.152, 0.854, 8.809], [3.943, 8.838, 6.405], [2.999, 7.8, 10.424], [4.949, 4.838, 6.41], [10.182, 4.735, 9.768], [9.481, 3.463, 7.509], [6.614, 1.457, 5.612], [8.233, 0.871, 7.59], [0.058, 4.29, 5.223], [7.16, 10.145, 9.871], [2.264, 3.582, 13.535], [4.094, 7.931, 9.23], [1.112, 4.947, 7.59], [1.286, 8.006, 5.943], [9.992, 1.644, 10.56], [3.878, 1.935, 10.034], [4.82, 10.1, 5.978], [6.773, 6.34, 7.376], [8.545, 3.75, 11.498], [10.119, 7.761, 9.762], [9.26, 3.594, 5.892], [5.319, 1.043, 6.468], [2.798, 2.907, 9.337], [3.754, 10.601, 15.473], [3.505, 0.869, 11.194], [9.29, 6.03, 7.573], [9.034, 8.709, 5.864], [0.013, 8.662, 5.215], [8.076, 6.075, 6.492], [2.578, 8.879, 5.554], [1.52, 6.485, 5.465], [8.101, 0.973, 5.967], [6.516, 9.113, 12.224], [2.53, 7.4, 11.922], [9.995, 7.697, 11.354], [0.949, 7.709, 12.041], [3.565, 8.89, 7.984], [4.25, 2.17, 6.072], [4.572, 10.21, 10.882], [7.97, 1.438, 12.296], [6.922, 5.745, 24.176], [8.564, 5.753, 18.49], [4.209, 5.982, 24.276], [2.545, 1.173, 19.185], [3.915, 1.337, 20.543], [4.11, 10.12, 18.504], [1.3, 10.488, 17.896], [4.326, 2.08, 24.315], [8.233, 0.631, 24.318], [7.101, 8.565, 16.061], [6.638, 10.552, 20.72], [9.013, 5.954, 20.463], [8.148, 9.925, 14.156], [6.991, 7.673, 23.489], [1.427, 3.938, 22.706], [5.288, 7.695, 24.708], [10.507, 3.863, 24.295], [2.032, 7.965, 18.17], [1.663, 10.423, 20.609], [10.573, 1.688, 17.232], [4.67, 7.98, 20.402], [3.454, 6.858, 17.18], [8.374, 1.742, 21.937], [7.194, 3.763, 17.47], [9.584, 9.453, 24.111], [7.346, 7.344, 19.939], [5.484, 6.317, 19.977], [9.835, 7.897, 15.362], [0.759, 8.85, 19.578], [8.05, 8.431, 24.882], [8.336, 6.555, 22.344], [9.2, 5.482, 23.869], [5.717, 2.329, 22.882], [0.617, 8.898, 16.569], [2.74, 2.489, 23.233], [4.92, 5.77, 22.461], [9.921, 8.326, 18.073], [2.355, 5.395, 23.712], [3.004, 0.372, 24.475], [8.509, 9.386, 22.4], [6.411, 4.251, 22.727], [6.773, 4.881, 20.886], [3.438, 9.886, 22.22], [1.933, 7.297, 20.99], [10.283, 7.142, 24.355], [4.199, 9.309, 23.945], [7.481, 7.413, 17.63], [7.711, 10.329, 16.45], [4.657, 4.03, 24.79], [5.517, 0.39, 24.435], [8.044, 3.67, 23.774], [4.353, 8.168, 15.806], [9.855, 7.854, 20.623], [9.624, 1.977, 20.264], [7.558, 9.471, 18.322], [9.411, 2.174, 23.652], [8.842, 1.997, 18.384], [0.232, 0.725, 24.262], [9.152, 3.914, 20.054], [8.194, 9.248, 20.243], [6.853, 0.49, 22.809], [4.707, 9.952, 20.593], [9.717, 10.444, 19.933], [2.903, 7.723, 24.171], [1.713, 0.593, 22.742], [6.046, 0.92, 16.802], [1.319, 7.2, 22.964], [5.824, 9.144, 22.542], [0.403, 2.192, 22.057], [10.532, 5.467, 22.219], [0.861, 9.169, 23.078], [0.593, 5.694, 19.328], [3.607, 1.94, 17.527], [10.445, 1.277, 13.566], [7.942, 6.069, 16.112], [9.968, 3.755, 16.9], [2.067, 5.816, 20.019], [3.269, 8.275, 13.114], [9.744, 10.526, 16.395], [2.305, 4.429, 20.98], [3.564, 5.805, 19.103], [8.814, 1.074, 13.794], [1.202, 4.365, 15.391], [4.414, 0.564, 17.01], [9.986, 5.372, 14.484], [8.901, 6.59, 14.849], [5.609, 6.727, 17.974], [1.38, 2.309, 15.892], [9.188, 6.322, 11.612], [2.041, 7.596, 15.623], [7.808, 7.284, 13.614], [8.642, 3.957, 18.054], [3.079, 8.761, 14.805], [0.87, 2.285, 19.129], [1.606, 9.816, 14.859], [3.62, 1.264, 12.713], [8.263, 1.808, 15.164], [2.108, 1.352, 14.111]]}, "run_times": ["melt and quench of 2 cells with the learned potential PET-MAD, 64 runs (170 atoms): 2,165 to 5,495 s each on 4 vCPUs (AMD EPYC, Intel Xeon).", "r²SCAN relaxation, 128 runs (170 atoms): 115 to 897 s each on 16 vCPUs (AMD EPYC, Intel Xeon).", "HSE06 single point, 4 runs (170 atoms): 672 to 1,406 s each on 16 vCPUs (AMD EPYC, Intel Xeon)."]}